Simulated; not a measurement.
{"fragment": "C2H5", "formula": "C2H5", "face": "NiSi(010)", "about": "Part of a network of reactions for the thermal atomic layer deposition of NiSi on itself. The slab was cut from the crystal at rev-vdW-DF2's lattice (a = 5.156, b = 3.364, c = 5.600 Å), and is 6.7 Å thick, with its lowest 40% of atoms held and Ni and Si outermost. In rev-vdW-DF2 its surface energy is 16% above that of the lowest face that was tried, (111), at chemical potentials midway between those of the film's equilibria with its two neighbouring solids. In rev-vdW-DF2's tests of this slab with Cl, CO and an adatom, a finer k-mesh than the energies' moved an energy of adsorption by up to 0.01 eV (0.9%), a wider cell (where the site was the same) by 0.05 eV (3.9%), and more held layers by 0.03 eV (2.3%), where the percentages are of those energies' mean size. Large adsorbates in the wide cell also shift the top atoms sideways, by up to 0.5 Å, which those tests don't cover. ", "method": "Plane-wave PAW DFT. rev-vdW-DF2 made the structures and vibrations, from starts that learned potentials proposed, and r²SCAN+rVV10, optB88-vdW and RPBE are single points on those structures. optB88-vdW is close kin to rev-vdW-DF2, so their agreement shows little, and RPBE has no dispersion, so it binds large fragments too weakly. A star marks what is adsorbed. Each fragment is alone in its cell on a clean face, where a film that grows is crowded and rough. Energies are electronic, with no zero-point energy unless they say so. The slab is Ni40Si40, with its lowest 32 atoms held, in a cell of 1.16 nm² by 22.5 Å, with a dipole correction. Its k-mesh is 2×2 shifted for structures and 3×3 shifted for energies, which are extrapolated from a Gaussian smearing of 0.2 eV. Each energy had a search for lower electronic states. rev-vdW-DF2's also tested for a magnet, and the other methods have spin only where it found one. Free molecules and solids were relaxed in rev-vdW-DF2 too, in cells and meshes of their own, and each method has one cutoff for them and the slab. Atoms count as bonded within 1.22 times the sum of their covalent radii plus 0.1 Å, and hollows of different stacking aren't told apart. Wavenumbers are with the slab held still, so by the reduced mass the stretch of a bond to one of its atoms is too low, by up to about half where that atom is much the lighter.", "search": "The learned potential PET-MAD relaxed 40 starts, which were made by docking it at random sites. It then tried 16 changes to the lowest. Another learned potential relaxed 96 more starts. DFT relaxed 3 of the proposed structures.", "known_errors": ["Against 9 binding energies of H, O and small molecules on Ru, Rh and Ir, derived from measurements, the mean absolute error was 0.33 eV (29% of the mean size) in rev-vdW-DF2, 0.49 (43%) in r²SCAN+rVV10, 0.33 (29%) in optB88-vdW and 0.29 (25%) in RPBE. In rev-vdW-DF2, all of them were too strong. RPBE's error is mostly that of NH₃ and two alkanes, which it binds too weakly or not at all. In rev-vdW-DF2, 7 differences between them of over 0.2 eV (0.61 on average) were 25% off, and 100% had the right sign. So rev-vdW-DF2 missed our pass mark (0.2 eV and 25%, with differences under 50% off and 85% right in sign). Trends between faces are barely tested. No measured case had a halogen, a precursor or a large ligand, or was on Mo or a compound.", "A random 75 early fragments were searched again, about three times as hard and from another seed. In rev-vdW-DF2 that found a state over 0.1 eV lower (3% of a mean formation energy) in 6 of them, by at most 0.8 eV. The larger ones among them had had about 50 to 65 starts on PET-MAD, where later ones have 112."], "formation_energy_eV": {"reaction": "2 CH4(g) → C2H5* + 1.5 H2(g)", "rev-vdW-DF2": 0.37, "r²SCAN+rVV10": 0.32, "optB88-vdW": 0.34, "RPBE": 1.04, "range": "0.72 eV, 139% of their mean size (0.05 eV without RPBE)", "signs": "agree"}, "in_rev-vdW-DF2": {"bonded": "C to 1 Si", "bonds_to_the_slab_Å": {"C1–Si(s)": [1.91]}, "own_bonds_Å": {"C1–H2": 1.1, "C1–H3": 1.1, "C1–C4": 1.53, "C4–H5": 1.1, "C4–H6": 1.1, "C4–H7": 1.1}, "bader_charge_e": -0.64, "bader_charges_e": {"C1": -0.65, "H2": 0.0, "H3": 0.0, "C4": 0.03, "H5": 0.0, "H6": -0.01, "H7": -0.0}, "work_function_eV": {"clean": 5.01, "with_it": 4.78}, "largest_move_of_a_slab_atom_Å": 0.12, "poses_and_their_eV_above_it_on_the_structures_mesh": [["C to 1 Si", 0.0], ["C to 1 Si", 0.03], ["C to 1 Si", 0.05]], "structure_Å": "C1 0.00 0.00 1.90; H2 -1.07 0.29 1.92; H3 0.03 -1.08 2.15; C4 0.82 0.82 2.90; H5 0.43 0.70 3.92; H6 0.80 1.89 2.66; H7 1.88 0.50 2.90; Si(s) 0.65 0.21 0.11"}, "run_times": ["a search for a fragment's poses with the learned potential PET-MAD (87 atoms): 153 s on 16 vCPUs (AMD EPYC).", "relaxations with a learned potential, and not DFT (87 atoms): 14 s on one shared H100.", "rev-vdW-DF2 relaxation of a slab, 4 runs (80 to 87 atoms): 40 to 246 s each on 16 vCPUs (AMD EPYC, Intel Xeon).", "rev-vdW-DF2 single point on a slab, with a search for lower electronic states, 3 runs (80 to 87 atoms): 25 to 944 s each on 16 vCPUs (AMD EPYC, Intel Xeon).", "r²SCAN+rVV10 single point on a slab, with a search for lower electronic states, 2 runs (80 to 87 atoms): 243 to 276 s each on 16 vCPUs (Intel Xeon).", "optB88-vdW single point on a slab, with a search for lower electronic states, 2 runs (80 to 87 atoms): 48 to 85 s each on 16 vCPUs (Intel Xeon).", "RPBE single point on a slab, with a search for lower electronic states, 2 runs (80 to 87 atoms): 28 to 89 s each on 16 vCPUs (AMD EPYC, Intel Xeon).", "rev-vdW-DF2 force constants of an adsorbate by finite differences in the DFT code, 2 runs (87 atoms): 418 to 730 s each on 16 vCPUs (AMD EPYC, Intel Xeon)."]}